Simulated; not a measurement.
{"series": "Ions by the loss of Cl from SiFClIₙ, in the gas", "what_changes": "the number of I ligands, n", "about": "These values are gathered from the members' own records, and the series may have further members that aren't given here. A pair of members is compared in the methods that have both. The methods disagree on it if two put it in opposite orders, each by more than any stated margin, and it's otherwise too close to tell if one is within that margin. Signs are counted likewise. A percentage is null where the mean size is within the margin. Agreement between methods doesn't show that they're right.", "quantities": [{"quantity": "the threshold at 0 K of dissociative attachment, with the electron on what is lost, in eV", "methods_and_checks": ["A threshold is the least energy that an electron has to bring for the parts at rest, with no barrier or resonance calculated, and a negative one means that the step gives out energy. Single points in PySCF, in a triple-zeta basis with diffuse functions (quadruple zeta for CCSD(T)), on ωB97X-D3(BJ) structures, with a shared spin–orbit shift and, unless the value is vertical, zero-point energy. A member may never have been made. Each ion has the lowest form that any start reached. Other isomers weren't searched for, and may lie lower. Thresholds of attachment aren't checked against measurements."], "members": [{"member": "e⁻ + SiFCl → SiF + Cl⁻", "ωB97M-V": 1.16, "PBE0-D3(BJ)": 1.08, "r²SCAN-D4": 1.08, "B2GP-PLYP-D3(BJ)": 1.07, "CCSD(T)": 1.09}, {"member": "e⁻ + SiFClI → SiFI + Cl⁻", "ωB97M-V": -0.86, "PBE0-D3(BJ)": -0.52, "r²SCAN-D4": -0.43, "B2GP-PLYP-D3(BJ)": -0.66, "CCSD(T)": -0.73}, {"member": "e⁻ + SiFClI2 → SiFI2 + Cl⁻", "ωB97M-V": 1.01, "PBE0-D3(BJ)": 0.9, "r²SCAN-D4": 0.84, "B2GP-PLYP-D3(BJ)": 0.95, "CCSD(T)": 1.01}], "agreement": {"margin": 0.05, "all methods": {"on_each_member's_sign": {"agree": 3, "disagree": 0}, "on_each_pair's_order": {"agree": 3, "disagree": 0}}, "PBE0-D3(BJ) against ωB97M-V": {"on_each_member's_sign": {"agree": 3, "disagree": 0}, "on_each_pair's_order": {"agree": 3, "disagree": 0}, "mean_difference": 0.05, "mean_absolute_difference_as_percent_of_the_mean_size": 17.5, "mean_absolute_difference_in_changes_between_members_as_percent_of_their_mean_size": 22.3}, "r²SCAN-D4 against ωB97M-V": {"on_each_member's_sign": {"agree": 3, "disagree": 0}, "on_each_pair's_order": {"agree": 3, "disagree": 0}, "mean_difference": 0.06, "mean_absolute_difference_as_percent_of_the_mean_size": 22.4, "mean_absolute_difference_in_changes_between_members_as_percent_of_their_mean_size": 29.7}, "B2GP-PLYP-D3(BJ) against ωB97M-V": {"on_each_member's_sign": {"agree": 3, "disagree": 0}, "on_each_pair's_order": {"agree": 3, "disagree": 0}, "mean_difference": 0.0167, "mean_absolute_difference_as_percent_of_the_mean_size": 11.6, "mean_absolute_difference_in_changes_between_members_as_percent_of_their_mean_size": 14.4}, "CCSD(T) against ωB97M-V": {"on_each_member's_sign": {"agree": 3, "disagree": 0}, "on_each_pair's_order": {"agree": 3, "disagree": 0}, "mean_difference": 0.02, "mean_absolute_difference_as_percent_of_the_mean_size": 6.6, "mean_absolute_difference_in_changes_between_members_as_percent_of_their_mean_size": 9.9}}}, {"quantity": "the threshold at 0 K of dissociative ionisation, in eV", "methods_and_checks": ["A threshold is the least energy that an electron has to bring for the parts at rest, with no barrier or resonance calculated, and a negative one means that the step gives out energy. Single points in PySCF, in a triple-zeta basis with diffuse functions (quadruple zeta for CCSD(T)), on ωB97X-D3(BJ) structures, with a shared spin–orbit shift and, unless the value is vertical, zero-point energy. A member may never have been made. Each ion has the lowest form that any start reached. Other isomers weren't searched for, and may lie lower. The check that follows covers only the members that are marked as within it. On 16 measured thresholds of dissociative ionisation (of halomethanes, three hydrides and three carbonyls), ωB97M-V is off by a mean of 0.25 eV (2.1%), which passes the limit of 3% that was set beforehand, as do its trends."], "members": [{"member": "e⁻ + SiFCl → SiF⁺ + Cl + 2 e⁻", "ωB97M-V": 11.9, "PBE0-D3(BJ)": 12.12, "r²SCAN-D4": 12.22, "B2GP-PLYP-D3(BJ)": 11.91, "CCSD(T)": 11.97}, {"member": "e⁻ + SiFClI → SiFI⁺ + Cl + 2 e⁻", "ωB97M-V": 12.2, "PBE0-D3(BJ)": 12.32, "r²SCAN-D4": 12.35, "B2GP-PLYP-D3(BJ)": 12.18, "CCSD(T)": 12.22}, {"member": "e⁻ + SiFClI2 → SiFI2⁺ + Cl + 2 e⁻", "ωB97M-V": 12.12, "PBE0-D3(BJ)": 12.07, "r²SCAN-D4": 12.07, "B2GP-PLYP-D3(BJ)": 11.96, "CCSD(T)": 12.04}], "agreement": {"margin": 0.05, "all methods": {"on_each_member's_sign": {"agree": 3, "disagree": 0}, "on_each_pair's_order": {"agree": 2, "disagree": 1}}, "PBE0-D3(BJ) against ωB97M-V": {"on_each_member's_sign": {"agree": 3, "disagree": 0}, "on_each_pair's_order": {"agree": 2, "disagree": 0, "too_close_to_tell": 1}, "mean_difference": 0.0967, "mean_absolute_difference_as_percent_of_the_mean_size": 1.1, "mean_absolute_difference_in_changes_between_members_as_percent_of_their_mean_size": 90.0}, "r²SCAN-D4 against ωB97M-V": {"on_each_member's_sign": {"agree": 3, "disagree": 0}, "on_each_pair's_order": {"agree": 2, "disagree": 1}, "mean_difference": 0.14, "mean_absolute_difference_as_percent_of_the_mean_size": 1.4, "mean_absolute_difference_in_changes_between_members_as_percent_of_their_mean_size": 123.3}, "B2GP-PLYP-D3(BJ) against ωB97M-V": {"on_each_member's_sign": {"agree": 3, "disagree": 0}, "on_each_pair's_order": {"agree": 2, "disagree": 0, "too_close_to_tell": 1}, "mean_difference": -0.0567, "mean_absolute_difference_as_percent_of_the_mean_size": 0.5, "mean_absolute_difference_in_changes_between_members_as_percent_of_their_mean_size": 56.7}, "CCSD(T) against ωB97M-V": {"on_each_member's_sign": {"agree": 3, "disagree": 0}, "on_each_pair's_order": {"agree": 3, "disagree": 0}, "mean_difference": 0.00333, "mean_absolute_difference_as_percent_of_the_mean_size": 0.5, "mean_absolute_difference_in_changes_between_members_as_percent_of_their_mean_size": 50.0}}}, {"quantity": "the threshold at 0 K of dissociative attachment, with the electron on what remains, in eV", "methods_and_checks": ["A threshold is the least energy that an electron has to bring for the parts at rest, with no barrier or resonance calculated, and a negative one means that the step gives out energy. Single points in PySCF, in a triple-zeta basis with diffuse functions (quadruple zeta for CCSD(T)), on ωB97X-D3(BJ) structures, with a shared spin–orbit shift and, unless the value is vertical, zero-point energy. A member may never have been made. Each ion has the lowest form that any start reached. Other isomers weren't searched for, and may lie lower. Thresholds of attachment aren't checked against measurements."], "members": [{"member": "e⁻ + SiFCl → SiF⁻ + Cl", "ωB97M-V": 4.0, "PBE0-D3(BJ)": 3.65, "r²SCAN-D4": 3.62, "B2GP-PLYP-D3(BJ)": 3.81, "CCSD(T)": 3.79}, {"member": "e⁻ + SiFClI → SiFI⁻ + Cl", "ωB97M-V": 1.65, "PBE0-D3(BJ)": 1.72, "r²SCAN-D4": 1.82, "B2GP-PLYP-D3(BJ)": 1.71, "CCSD(T)": 1.64}, {"member": "e⁻ + SiFClI2 → SiFI2⁻ + Cl", "ωB97M-V": 1.37, "PBE0-D3(BJ)": 1.43, "r²SCAN-D4": 1.5, "B2GP-PLYP-D3(BJ)": 1.43, "CCSD(T)": 1.42}], "agreement": {"margin": 0.05, "all methods": {"on_each_member's_sign": {"agree": 3, "disagree": 0}, "on_each_pair's_order": {"agree": 3, "disagree": 0}}, "PBE0-D3(BJ) against ωB97M-V": {"on_each_member's_sign": {"agree": 3, "disagree": 0}, "on_each_pair's_order": {"agree": 3, "disagree": 0}, "mean_difference": -0.0733, "mean_absolute_difference_as_percent_of_the_mean_size": 6.8, "mean_absolute_difference_in_changes_between_members_as_percent_of_their_mean_size": 16.0}, "r²SCAN-D4 against ωB97M-V": {"on_each_member's_sign": {"agree": 3, "disagree": 0}, "on_each_pair's_order": {"agree": 3, "disagree": 0}, "mean_difference": -0.0267, "mean_absolute_difference_as_percent_of_the_mean_size": 9.7, "mean_absolute_difference_in_changes_between_members_as_percent_of_their_mean_size": 20.9}, "B2GP-PLYP-D3(BJ) against ωB97M-V": {"on_each_member's_sign": {"agree": 3, "disagree": 0}, "on_each_pair's_order": {"agree": 3, "disagree": 0}, "mean_difference": -0.0233, "mean_absolute_difference_as_percent_of_the_mean_size": 4.4, "mean_absolute_difference_in_changes_between_members_as_percent_of_their_mean_size": 9.5}, "CCSD(T) against ωB97M-V": {"on_each_member's_sign": {"agree": 3, "disagree": 0}, "on_each_pair's_order": {"agree": 3, "disagree": 0}, "mean_difference": -0.0567, "mean_absolute_difference_as_percent_of_the_mean_size": 3.8, "mean_absolute_difference_in_changes_between_members_as_percent_of_their_mean_size": 9.9}}}]}